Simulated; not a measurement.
{"title": "On bare rutile SnO₂(110), one Sn atom takes 3 acnac", "sort": "removal by an acid", "process": "A model of a step in thermal atomic layer etching. Materials and reagents are varied systematically, so this pair needn't be a known or workable etch.", "surface": "bare rutile SnO₂(110). The reacting atom is one of the top Sn atoms, chosen for its low coordination. It starts with 5 O as neighbours.", "notation": "Each energy is that of its equation's right side less the left, so it's negative where energy is released. What isn't in square brackets is a gas. acnac is 4-iminopent-2-en-2-olate.", "series": [{"series": "On oxides, a metal atom takes 3 acnac", "what_changes": "the surface", "here": "bare rutile SnO₂(110)"}, {"series": "On the (110) face of a rutile dioxide, a metal atom takes 3 acnac", "what_changes": "the compound", "here": "SnO₂"}, {"series": "On bare rutile SnO₂(110), one Sn atom takes 3 of an anionic ligand", "what_changes": "the ligand", "here": "acnac"}, {"series": "On bare rutile SnO₂(110), one Sn atom takes one acnac after another", "what_changes": "their number", "here": 3}], "method": {"slab": "The slab was cut from the bulk crystal, with 4 trilayers, of which the lowest 2 are held. Its back is bare and relaxed. For this record DFT relaxed all but the 72 held atoms of the slab's 144 (Sn₄₈O₉₆), in a periodic cell of 11.71 by 11.71 Å at 70° (1.29 nm²) that is 32.5 Å high.", "dft": "Plane-wave PAW DFT in our DFT code, with a cutoff of 570 eV (around which the plane waves fade out), the Γ point alone, Gaussian smearing of 0.02 eV and a dipole correction. Each gas is one molecule in a box, at the same cutoff. Structures were converged on r²SCAN+rVV10's own forces, to 0.03 eV/Å unless a doubt says otherwise, by our optimiser, in which a learned potential only chooses the next point. Each energy is then a single point with a search for lower electronic states, magnetic ones included. The values in HSE06-D3(BJ), rev-vdW-DF2, RPBE and ωB97M-V are such single points on r²SCAN+rVV10's structures, and not those methods' own minima or saddles. RPBE has no dispersion term, so can put a state that dispersion binds, as it does a large adsorbed molecule, far too high.", "search": "Each changed surface was searched with the potential PET-MAD-S 1.6, learned from r²SCAN without spin, with D3(BJ) added, in 480 to 624 relaxations from random starts, short hot dynamics, ligands placed anew, hops of anions and hops of protons. Only forms in which every ligand is whole and bonded to the reacting atom, and no other metal atom has moved by over 1.6 Å, were counted. Those counts include a deeper search, from new starts and with more moves of anions, for the surface with 2 acnac on its Sn atom and 2 H on its O atoms and the surface with 3 acnac on its Sn atom and 3 H on its O atoms. Molecules' shapes and spins were searched with the learned potential OrbMol-v2. DFT relaxed the lowest one or few of each, and its own lowest is given. A lower form may exist."}, "known_errors": ["This sort missed our check against whether acetylacetone etches oxide powders continuously, a little or not at all, which tests only an order. Over 9 cases, the energy of an atom's whole removal from one flat face in r²SCAN+rVV10 put 7 of 20 like pairs (35%) in the measured order, where the mark was 75% and chance gives 50%. So these energies alone don't tell which oxides an acid etches. No other acid was tested. Split afterwards, 4 of 6 pairs of one valence were right, but only 3 of the other 14. The likely reason is that these energies lack the entropy of the gas that is used up, and so favour a metal that takes more ligands.", "A search with twice the effort and another seed led DFT to a form of one of the changed surfaces over 0.1 eV lower in 11 of 46 repeated cases (by up to 1.33 eV). Those repeats were made without any deeper search. On halides, slabs with 1.5 to 2.1 times the atoms changed 12 cases' energies by 0.076 eV on average (2.1% of their mean size), and by at most 0.22. VASP, on the same structures and where it found the same total moments, changed 26 cases' energies by 0.035 eV on average (1.3% of their mean size), and by at most 0.18. A finer k-mesh changed 24 cases' energies by 0.007 eV on average (0.2% of their mean size), and by at most 0.08.", "With two or more ligands on the atom, one search alone can miss a far lower form. ", "Molecules and crystals passed our check of the changes between like cases, against measured or tabulated enthalpies, which include the vibrations that these energies lack. r²SCAN+rVV10's mean errors, with their shares of the enthalpies' mean size, were 0.17 eV (5%) for 19 sublimations of halides, 0.10 eV (9%) for 13 gaseous dimers and adducts, 0.31 eV (33%) for 9 gas reactions that each exchange two to four F for Cl (half of it from InF₃ alone) and 0.33 eV (35%) for 4 reactions that form gaseous acetylacetonates. In the first two groups its values mostly lie above the enthalpies. On r²SCAN+rVV10's structures the four shares were 4, 8, 50 and 52% in HSE06-D3(BJ); 11, 10, 39 and 46% in rev-vdW-DF2; 43, 42, 41 and 53% in RPBE; 4, 5, 35 and 24% in ωB97M-V.", "Energies are electronic ones, extrapolated to no smearing, with no zero-point, thermal or entropy terms and no spin–orbit coupling. They hold for this slab and coverage, and the slab's size wasn't varied for this case.", "These are differences between minima. No barrier was calculated, nor any decomposition of the ligands, and each gas is the one written molecule, though some would condense or form larger ones."], "doubts": ["Binding on this face changes with the number of layers. On the bare slab, split water is bound about 0.1 eV (6%) more weakly than with five or six.", "Some of these results are doubtful; see the notes after them."], "values": [{"quantity": "energy to take up the last ligand from its acid", "definition": "[the surface with 2 acnac on its Sn atom and 2 H on its O atoms] + Hacnac → [the surface with 3 acnac on its Sn atom and 3 H on its O atoms]", "eV": {"r²SCAN+rVV10": -1.47, "HSE06-D3(BJ)": -1.6, "rev-vdW-DF2": -1.09, "RPBE": 0.07}, "agreement": "The 3 methods with dispersion agree on the sign, and span 0.51 eV, or 35% of r²SCAN+rVV10's value. RPBE, without dispersion, has the opposite sign to r²SCAN+rVV10."}], "notes": ["In the search for the surface with 2 acnac on its Sn atom and 2 H on its O atoms, the learned potential met a form 1.97 eV below its own lowest, in which a ligand was no longer bonded to the reacting atom, and which DFT didn't calculate. That form was passed over, so the state may be metastable.", "With 2 acnac, 1 proton lies under the surface, and no way there was calculated. So that state's energy isn't that of binding on top.", "In the search for the surface with 3 acnac on its Sn atom and 3 H on its O atoms, the learned potential met a form 1.38 eV below its own lowest, in which a ligand was no longer bonded to the reacting atom, and which DFT didn't calculate. That form was passed over, so the state may be metastable.", "With 3 acnac, the Sn atom has moved 4.8 Å from its site, and is already partly removed."], "states": {"about": "All of these are r²SCAN+rVV10's, unless a key names another method. An atom's number is its place in the cell, and a bonded neighbour is any atom within about 1.3 times the sum of the covalent radii. A slab's gap and edges are those of the whole thin slab at its k-points, surface states and underside included, so they aren't the material's own. The dipole is the whole cell's, and is positive where its positive end is on top. Numbers differ from state to state. Positions are those of the reacting atom, its ligands and their bonded neighbours, or of the atoms around a vacancy, with the vacuum along +z.", "each": [{"state": "the starting surface", "formula": "Sn₄₈O₉₆", "bonded_neighbours_Å": {"Sn116": "O104 1.98, O127 2.05, O128 2.05, O134 2.05, O133 2.05"}, "bonds_that_tie_it_to_the_surface_Å": {"Sn116": [1.98, 2.05, 2.05, 2.05, 2.05]}, "bader_charges_e": {"Sn116": 2.53}, "gap_eV": {"r²SCAN+rVV10": 1.44, "HSE06-D3(BJ)": 2.43}, "band_edges_from_the_vacuum_eV": {"r²SCAN+rVV10": {"highest_filled": -7.84, "lowest_empty": -6.4}, "HSE06-D3(BJ)": {"highest_filled": -8.65, "lowest_empty": -6.22}}, "dipole_e_Å": -0.02}, {"state": "the surface with 2 acnac on its Sn atom and 2 H on its O atoms", "formula": "Sn₄₈C₁₀H₁₈N₂O₉₈", "other_starts_relaxed_by_dft_lie_higher_by_eV": [0.04, 0.18, 0.43], "bonded_neighbours_Å": {"Sn116": "O133 2.12, O128 2.13, O134 2.14, O127 2.15, N168 2.16, N152 2.21", "H145": "O140 0.99", "H161": "O104 0.98"}, "bonds_that_tie_it_to_the_surface_Å": {"Sn116": [2.12, 2.13, 2.14, 2.15]}, "ligands'_bonds_to_metal_atoms_Å": ["acnac: O146–Sn117 2.16, N152–Sn116 2.21", "acnac: O162–Sn115 2.12, N168–Sn116 2.16"], "rise_from_its_starting_place_Å": 1.14, "bader_charges_e": {"Sn116": 2.52, "O146": -1.26, "N152": -1.3, "O162": -1.27, "N168": -1.29, "sum over the ligands": -1.11}, "gap_eV": {"r²SCAN+rVV10": 0.81, "HSE06-D3(BJ)": 1.49}, "dipole_e_Å": 1.4}, {"state": "the surface with 3 acnac on its Sn atom and 3 H on its O atoms", "formula": "Sn₄₈C₁₅H₂₇N₃O₉₉", "other_starts_relaxed_by_dft_lie_higher_by_eV": [0.64, 0.67, 0.68, 0.8, 1.46], "bonded_neighbours_Å": {"Sn116": "O140 2.01, O163 2.08, O178 2.08, O148 2.17, N169 2.08, N184 2.09", "H145": "O143 0.97", "H146": "O133 0.97", "H147": "O104 0.98"}, "bonds_that_tie_it_to_the_surface_Å": {"Sn116": [2.01]}, "ligands'_bonds_to_metal_atoms_Å": ["acnac: O148–Sn116 2.17, C151–Sn118 2.44, N154–Sn119 2.22", "acnac: O163–Sn116 2.08, N169–Sn116 2.08", "acnac: O178–Sn116 2.08, N184–Sn116 2.09"], "rise_from_its_starting_place_Å": 3.55, "bader_charges_e": {"Sn116": 2.58, "O148": -1.28, "N154": -1.3, "O163": -1.24, "N169": -1.37, "O178": -1.24, "N184": -1.38, "sum over the ligands": -1.54}, "gap_eV": {"r²SCAN+rVV10": 1.42, "HSE06-D3(BJ)": 2.33}, "band_edges_from_the_vacuum_eV": {"r²SCAN+rVV10": {"highest_filled": -5.26, "lowest_empty": -3.84}, "HSE06-D3(BJ)": {"highest_filled": -5.94, "lowest_empty": -3.61}}, "dipole_e_Å": 1.74}, {"state": "Hacnac", "formula": "C₅H₉NO", "bonded_neighbours_Å": {"H1": "N8 1.02"}, "bader_charges_e": {"H1": 0.51, "O2": -1.21, "N8": -1.28}}]}, "notes_on_the_results": {"doubts": ["In the surface with 3 acnac on its Sn atom and 3 H on its O atoms the ligands come within 2.6 Å of their periodic images, so its energy is that of a crowded layer."]}, "run_times": ["r²SCAN+rVV10 relaxation in our DFT code, with the learned potential PET-MAD choosing the steps, 11 runs (144 to 192 atoms): 77 to 769 s each on 16 vCPUs (AMD EPYC, Intel Xeon).", "r²SCAN+rVV10 single point in our DFT code, with a search for lower electronic states, 11 runs (144 to 192 atoms): 75 to 244 s each on 16 vCPUs (AMD EPYC, AMD EPYC 9755, Intel Xeon).", "search for low forms with the learned potential PET-MAD and D3(BJ), 7 runs (147 to 192 atoms): 1,395 to 8,981 s each on 16 vCPUs (AMD EPYC, Intel Xeon).", "search for low forms with the learned potential PET-MAD and D3(BJ) (144 atoms): 1,638 s on 32 vCPUs (Intel Xeon).", "rev-vdW-DF2 single point in our DFT code, with a search for lower electronic states, 3 runs (144 to 192 atoms): 55 to 166 s each on 16 vCPUs (AMD EPYC, Intel Xeon 6975P-C).", "RPBE single point in our DFT code, with a search for lower electronic states, 3 runs (144 to 192 atoms): 53 to 207 s each on 16 vCPUs (AMD EPYC, AMD EPYC 9755, Intel Xeon).", "HSE06-D3(BJ) single point in our DFT code, with a search for lower electronic states (144 atoms): 14 s on one H200.", "ωB97M-V single point in our DFT code, with a search for lower electronic states (144 atoms): 31 s on one H200.", "HSE06-D3(BJ) single point in our DFT code, with a search for lower electronic states, 2 runs (176 to 192 atoms): 21 to 22 s each on one H100.", "ωB97M-V single point in our DFT code, with a search for lower electronic states (192 atoms): 53 s on one H100.", "search for a molecule's low forms with the learned potential OrbMol-v2 (16 atoms): 68 s on 8 vCPUs (Intel Xeon).", "r²SCAN+rVV10 relaxation of a molecule in our DFT code, with the learned potential OrbMol-v2 choosing the steps (16 atoms): 30 s on 16 vCPUs (AMD EPYC).", "r²SCAN+rVV10 single point of a molecule in our DFT code, with a search for lower electronic states (16 atoms): 53 s on 8 vCPUs (AMD EPYC).", "rev-vdW-DF2 single point of a molecule in our DFT code, with a search for lower electronic states (16 atoms): 33 s on 8 vCPUs (AMD EPYC).", "RPBE single point of a molecule in our DFT code, with a search for lower electronic states (16 atoms): 18 s on 8 vCPUs (AMD EPYC).", "HSE06-D3(BJ) single point of a molecule in our DFT code, with a search for lower electronic states (16 atoms): 19 s on one H200.", "ωB97M-V single point of a molecule in our DFT code, with a search for lower electronic states (16 atoms): 20 s on one H200."]}